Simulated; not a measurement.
{"formula": "Tl2Cd3F8", "space_group": "C2/m", "property": "orbital make-up of the electronic states", "method": {"name": "r²SCAN, with Löwdin's projections of the states", "program": "our DFT code", "known_error": "In our tests on 61 crystals, our DFT code and VASP agreed within 0.05 eV on a centre and 1 point on a share nine times in ten, but another choice of orbitals often changes a share by 10 to 60% of itself, and typically moves a centre by 0.1 eV, or by 0.3 for an early metal's d and 0.7 for a metal's p."}, "notes": ["Our DFT code projects the states on free atoms' orbitals, made orthogonal by Löwdin's method, and our own script averages over energy, so counts and shares are approximate.", "A shell's centre is the mean energy of the middle 80% of its filled states, over all its element's atoms, and its marks are the means around their 10% and 90% points. Its count includes its share of the bonds, so a formally empty shell has one too.", "What a shell has below the lowest energy that is counted, as in the 2s bands of N, O and F, is left out, so its count can be short.", "In our tests against measurement (in arXiv:1505.05245 and arXiv:2007.11150), r²SCAN put the d states of Zn and Cd 1.6 to 3.2 eV too high.", "Energies are from the valence-band top, and states are counted down to −12 eV, or −17 for Tl 6s and Cd 4d. A shell may have gaps between its marks, so its centre is a mean and needn't be a level. Weight in a distant band can pull a mark far out, and the centre too.", "The shares of the highest filled and the lowest empty state are means over any states that are degenerate with them. Those within 0.3 eV can differ, since a flatter band nearby can outweigh that state.", "These states are calculated without spin–orbit coupling, which would split Tl 6p.", "The remaining notes are on the crystal's structure and ground state.", "Without spin–orbit coupling, the gap in r²SCAN of a halide of Tl or Pb is typically about 10% too narrow."], "caution": "Some of these results are doubtful; see the notes after them.", "structure": {"cell": {"a": 12.924, "b": 6.943, "c": 5.921, "beta": 110.24}, "sites": [["Tl", "4i", 0.2849, 0, 0.8376], ["Cd", "2a", 0, 0, 0], ["Cd", "4h", 0, 0.257, 0.5], ["F", "4i", 0.0898, 0, 0.4055], ["F", "4i", 0.3975, 0, 0.5438], ["F", "8j", 0.097, 0.2209, 0.8888]], "relaxed_in": "r²SCAN", "starting_structure": "a calculated one from the Alexandria database"}, "values": {"filled_shells": {"Tl 6s": {"electrons_per_atom": 1.9, "centre_eV": -1.83, "lower_mark_eV": -4.0, "upper_mark_eV": -0.1}, "Tl 6p": {"electrons_per_atom": 0.4, "centre_eV": -2.58, "lower_mark_eV": -4.7, "upper_mark_eV": -1.3}, "Cd 4d": {"electrons_per_atom": 9.9, "centre_eV": -5.85, "lower_mark_eV": -6.4, "upper_mark_eV": -3.4}, "F 2p": {"electrons_per_atom": 5.7, "centre_eV": -2.63, "lower_mark_eV": -4.8, "upper_mark_eV": -1.3}}, "shares_within_0.3_eV_of_the_valence_band_top_percent": {"Tl 6s": 51, "F 2p": 44, "Cd 4d": 3, "Tl 6p": 1, "the rest": 1}, "shares_within_0.3_eV_of_the_conduction_band_bottom_percent": {"Tl 6p": 36, "F 2p": 10, "Tl 6s": 1, "the rest": 53}, "shares_of_the_highest_filled_state_percent": {"Tl 6s": 54, "F 2p": 43, "Cd 4d": 2, "the rest": 1}, "shares_of_the_lowest_empty_state_percent": {"Tl 6p": 37, "F 2p": 9, "Tl 6s": 1, "the rest": 53}}, "ground_state": {"method": "r²SCAN", "program": "our DFT code", "energy_above_hull_meV_per_atom": 51, "magnetic_order": "none"}, "notes_on_the_results": {"notes": ["The rest of the states lies in shells that aren't named, such as most elements' outer s, or in no orbital, as between the atoms. At the conduction-band bottom it is so large that the named shells are a poor description. Most metals' empty p shells aren't projected on, so their neighbours' counts and shares take in part of that weight."]}, "run_times": {"this_property": ["Our DFT code, r²SCAN single point with density of states (13 atoms, 80 k-points, 810-point k-mesh for the density of states): 13 s on 16 vCPUs (AMD EPYC)."]}}